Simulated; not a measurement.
{"material": "amorphous Al₆₈Lu₃₂ oxide", "nominal_atomic_percent": {"Al": 27.2, "Lu": 12.8, "O": 60.0}, "how_its_cells_were_made": "The learned potential PET-MAD-S 1.6 cooled 6 melts of about 100 atoms (starting temperature 3300 to 3900 K) at 73 to 86 K/ps, with its pressure corrected to DFT's, to 45% of their starting temperature, and then to 300 K in a few ps. VASP, in r²SCAN+rVV10 without spin, then relaxed each glass's atoms and volume at 0 K. Springs kept the hot anions from pairing. So fast a quench leaves more disorder than a real glass has, and the composition may really crystallise or unmix.", "cell": "Number 3 of 5. One cell's values scatter about the glass's.", "atoms_in_the_cell": {"Al": 27, "Lu": 13, "O": 60}, "structure": {"method": "A learned potential's quench, last relaxed in r²SCAN+rVV10 by our DFT code.", "cubic_cell_side_angstrom": 10.573, "positions_angstrom": {"Al": [[9.83, 5.25, 8.3], [9.44, 10.03, 7.14], [4.81, 7.1, 8.56], [2.02, 3.72, 6.74], [4.5, 0.02, 5.13], [2.51, 2.09, 4.11], [4.88, 0.38, 2.3], [7.49, 6.27, 4.23], [8.34, 5.21, 10.52], [2.4, 1.52, 1.14], [4.54, 7.18, 4.07], [8.64, 9.37, 3.73], [10.2, 1.3, 4.96], [7.6, 4.0, 2.36], [9.65, 7.2, 5.76], [3.93, 5.67, 10.46], [3.36, 8.02, 1.55], [9.45, 2.31, 7.38], [1.83, 6.43, 8.03], [1.19, 1.06, 8.14], [1.8, 6.47, 3.72], [2.57, 4.39, 1.83], [10.33, 10.09, 1.4], [7.44, 10.41, 1.0], [2.94, 9.16, 7.25], [1.11, 8.93, 9.63], [6.82, 0.17, 7.84]], "Lu": [[1.25, 9.31, 4.53], [4.56, 2.39, 7.35], [7.05, 1.77, 4.82], [5.49, 2.71, 10.53], [4.33, 10.06, 9.97], [10.18, 2.53, 0.48], [10.24, 4.37, 4.26], [6.61, 7.57, 1.32], [8.76, 8.04, 9.28], [0.35, 6.53, 0.8], [6.89, 4.74, 7.45], [4.67, 4.19, 4.65], [6.32, 8.31, 6.19]], "O": [[0.08, 0.86, 6.68], [3.24, 1.02, 2.63], [2.23, 8.06, 2.99], [3.66, 4.22, 6.53], [9.63, 6.83, 7.45], [8.67, 6.8, 0.66], [2.64, 6.2, 0.99], [4.74, 8.72, 4.85], [5.87, 6.24, 4.83], [1.58, 3.09, 1.1], [4.6, 9.42, 1.45], [1.06, 5.29, 2.64], [2.15, 10.15, 8.55], [3.39, 6.05, 8.8], [1.33, 3.26, 5.17], [7.11, 9.19, 10.32], [10.47, 2.01, 8.91], [2.87, 10.11, 5.8], [5.26, 6.85, 10.27], [10.06, 4.75, 10.19], [8.99, 0.64, 0.99], [4.1, 4.18, 0.75], [5.55, 3.77, 8.74], [10.48, 8.67, 0.41], [5.83, 0.13, 6.37], [8.01, 5.88, 8.99], [0.96, 0.62, 0.8], [10.06, 9.0, 5.81], [9.3, 3.52, 2.52], [0.42, 6.74, 4.71], [3.91, 1.8, 5.2], [5.66, 0.4, 3.83], [7.41, 5.77, 2.6], [6.17, 3.2, 6.12], [7.52, 9.26, 2.37], [2.12, 7.7, 6.91], [8.88, 3.88, 7.76], [6.46, 3.28, 3.42], [9.27, 2.7, 5.45], [10.23, 9.33, 2.99], [4.49, 8.78, 8.07], [8.72, 0.36, 4.52], [5.69, 0.96, 8.9], [3.3, 6.01, 4.41], [6.13, 0.99, 1.18], [7.41, 3.86, 0.59], [4.76, 7.12, 2.35], [2.37, 2.27, 7.7], [8.27, 1.0, 7.41], [2.64, 8.72, 0.03], [1.06, 0.92, 4.05], [8.03, 7.94, 4.71], [7.76, 9.19, 7.57], [3.66, 1.4, 10.53], [5.99, 6.68, 7.42], [8.71, 5.57, 5.24], [10.24, 9.55, 8.63], [3.16, 3.55, 3.26], [0.98, 4.92, 7.59], [0.84, 7.09, 9.34]]}}, "density": {"method": "The volume that VASP's r²SCAN+rVV10 gave after the learned potential's quench.", "known_error": "It was 4% from the measured density (root mean square) in 45 oxide glasses and dense films.", "g_per_cm3": 5.57}, "thermal_conductivity": {"method": "Calculated by the harmonic theory of Allen and Feldman, in r²SCAN+rVV10 without spin, by our plane-wave PAW DFT code. That relaxed the cell's atoms again at its volume, to 0.003 eV/Å, and found its force constants by perturbation theory, at 500 eV and Γ. They were interpolated to 4×4×4 wavevectors, with the long-ranged forces of the Born charges. A mode's diffusivity sums its couplings to the others by the heat flux, and we gave that sum's delta function a Gaussian's standard deviation of 1.3 meV, which is four spacings of the lower half of the modes. The modes have Bose–Einstein statistics, and the structure is frozen at every temperature. Anharmonicity, the long free paths of sound waves, any electrons' heat and a film's interfaces are left out.", "known_error": "It usually reads low, and it failed its check on films. For about 55 bulk oxide glasses at room temperature, it gave a median 0.8 of the measured value, and 0.65 to 1.1 for eight in ten. About a quarter of those were measured as diffusivities, which we multiplied by our own heat capacities. For 19 oxide and nitride films the median was 0.8 too, but that range was 0.5 to 1.6, and it predicted the changes between one laboratory's films no better than assuming none. In–Zn and In–Ga–Zn oxides read 0.45 to 0.75, and no oxide of Hf or Zr could be checked. Other temperatures are nearly unchecked, and the cold values can be much lower still, as Si₃N₄'s was at 100 K.", "at_300_k_w_per_m_k": 0.923, "along_x_y_and_z_at_300_k_w_per_m_k": [0.906, 0.913, 0.952], "by_temperature_w_per_m_k": {"100 K": 0.379, "150 K": 0.577, "200 K": 0.729, "250 K": 0.841, "300 K": 0.923, "400 K": 1.03, "500 K": 1.09, "600 K": 1.13}}, "dielectric_response": {"method": "Perturbation theory in r²SCAN+rVV10 by our DFT code, on a shifted 2×2×2 mesh, with the ions' part from the harmonic modes at Γ. One soft mode can dominate that part in a cell.", "known_error": "These weren't themselves checked against measurements. In 356 oxide cells both constants were a median 2% above those of a method in VASP, whose static constant erred by about 25% against measured oxides. That one was 1.6 to 1.8 times too high for five of nine films with much La or Zr, and only 0.4 to 0.6 of the four highest measured constants, those of Nb₂O₅, SrTa₂O₆, LaLuO₃ and a bismuth borate.", "electronic_dielectric_constant": 3.2, "static_dielectric_constant": 11.4, "mean_born_charges_e": {"Al": 2.72, "Lu": 3.55, "O": -1.99}}, "notes_on_the_results": {"remarks": ["One melt gave no relaxation. The relaxation stalled."]}, "run_times": ["r²SCAN+rVV10 relaxation, perturbation theory with a field and Allen–Feldman sums in our DFT code (100 atoms): 580 s on 16 vCPUs (AMD EPYC)."]}